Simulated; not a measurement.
{"series": "XPS shifts: pairs of H in oxygen vacancies in amorphous In–Zn oxide (In:Zn = 1:2)", "what_changes": "the site", "about": "These values are gathered from the members' own records, and the series may have further members that aren't given here. A pair of members is compared in the methods that have both. The methods disagree on it if two put it in opposite orders, each by more than any stated margin, and it's otherwise too close to tell if one is within that margin. Signs are counted likewise. A percentage is null where the mean size is within the margin. Agreement between methods doesn't show that they're right.", "quantities": [{"quantity": "the change from the perfect film in the mean initial-state shift of the O within 4 Å of the defect at charge 0, in eV", "methods_and_checks": ["Plane-wave PAW DFT in VASP 6.6.1, with the potentials In_d, Ga_d_GW, Zn, O and H, at 450 eV, in a periodic amorphous cell of about 72 metal atoms, made self-consistent at the one k-point (¼, ¼, ¼). Each run begins with a rough one in PBEsol, which in a charged cell gives a BRMIX warning, as it starts from neutral atoms. Every run is a single point at a structure that r²SCAN relaxed in our DFT code, in a cell that a learned potential had quenched. A defect's structure is a minimum from a search about one site. It needn't be the lowest there, nor its charge the stable one. The cell has one defect for about 100 O, and a uniform background cancels any charge. Its O are matched to the perfect film's by the least movement, which also names any vacant site, and a distance from the defect is from the nearest of that site and its H. r²SCAN and LAK are meta-GGAs, and HSE06 is a screened hybrid. A shift is a core electron's binding energy, as XPS sees it, less its element's mean in the perfect cell. An initial-state shift has no hole, and is that of the depth of r²SCAN's 1s level, for the metals too. A shift with the hole comes from the cost in total energy of taking an electron from one atom's O 1s, In 3d, Ga 2p or Zn 2p shell and out of the cell, while the valence electrons relax, without spin, and the atoms and the other core electrons are held. That cost less the 1s level's depth is set against its mean over eight O, or two atoms of that metal, drawn at random from the perfect cell, and the difference is added to the initial-state shift. A defect's cell is aligned with the perfect one on the levels of the half of the atoms that lie furthest from the defect. The atoms described are any hydroxyl's O, the nearest metal to any H on metal and, where electrons are trapped, the nearby metal or pair of metals whose spheres gain most s electrons in r²SCAN. Beside an H, those must also match the metals that hold the electrons in our DFT code. If that leaves no O or no metal, the most changed one is added, which is that within 4 Å whose 1s level the defect moves most, up or down. In, Ga and Zn count as bonded to O within 2.65, 2.35 and 2.5 Å, and to H within 2.45, 2.2 and 2.25, and H to O within 1.3. An initial-state shift can have the wrong sign beside a defect: in our first 450 or so defects, r²SCAN's hole added 0.4 to 1.0 eV at a hydroxyl, and took 0.3 to 1.0 eV from a metal with trapped electrons, 0.2 ± 0.1 from a hydride's metal and 0.1 ± 0.2 from an O beside a vacancy. Beside a charged defect that was alone, with no free carriers, the shifts would be roughly 0.2 eV higher for each positive charge and lower for each negative one, which can be 100% of them, and that isn't added. The few drawn atoms leave the zero of the shifts with a hole unsure by about 0.04 eV, or 8% of a shift of 0.5 eV. In five defects' cells, a cutoff of 600 eV or four k-points moved r²SCAN's shifts by at most 0.01 eV, or 2% of their mean size. Between gases, such shifts were within about 5% of those of PySCF with all electrons, though each metal had only two or three gases. No larger cell was tried, and no second code has repeated a film. Against hydroxyls' measured O 1s shifts in eight crystalline hydroxides and oxyhydroxides, r²SCAN's were 14% (0.16 eV) off on average, mostly too small, which passes our bar of 25%. LAK's and HSE06's were 12% off. In amorphous InGaZnO₄, ZnGa₂O₄ and ZnAl₂O₄, seven separations of O 1s from a metal's line, less the same in that metal's own oxide, were 92% (0.23 eV) off in r²SCAN, which misses that bar, though the sources themselves scatter by 0.1 to 0.3 eV. The shifts of metal–metal bonds in GaSe and InSe had the right sign and were 33% too small, but are too few for a test. No shift at a vacancy or a hydride was checked."], "members": [{"member": "cell 1, site 154", "r²SCAN": -0.03}, {"member": "cell 2, site 96", "note": "Its form lies over another that a wider search found at its site.", "r²SCAN": -0.08}, {"member": "cell 2, site 96, from a later search", "note": "Its form leaves a lasting rearrangement of the film.", "r²SCAN": -0.13}, {"member": "cell 3, site 97", "note": "Its form leaves a lasting rearrangement of the film.", "r²SCAN": 0.07}, {"member": "cell 4, site 146", "r²SCAN": 0.08}, {"member": "cell 5, site 74", "r²SCAN": -0.09}, {"member": "cell 6, site 146", "r²SCAN": 0.0}, {"member": "cell 7, site 140", "r²SCAN": 0.02}]}, {"quantity": "the change from the perfect film in the number of the cell's O with an initial-state shift of over +0.8 eV at charge 0", "methods_and_checks": ["Plane-wave PAW DFT in VASP 6.6.1, with the potentials In_d, Ga_d_GW, Zn, O and H, at 450 eV, in a periodic amorphous cell of about 72 metal atoms, made self-consistent at the one k-point (¼, ¼, ¼). Each run begins with a rough one in PBEsol, which in a charged cell gives a BRMIX warning, as it starts from neutral atoms. Every run is a single point at a structure that r²SCAN relaxed in our DFT code, in a cell that a learned potential had quenched. A defect's structure is a minimum from a search about one site. It needn't be the lowest there, nor its charge the stable one. The cell has one defect for about 100 O, and a uniform background cancels any charge. Its O are matched to the perfect film's by the least movement, which also names any vacant site, and a distance from the defect is from the nearest of that site and its H. r²SCAN and LAK are meta-GGAs, and HSE06 is a screened hybrid. A shift is a core electron's binding energy, as XPS sees it, less its element's mean in the perfect cell. An initial-state shift has no hole, and is that of the depth of r²SCAN's 1s level, for the metals too. A shift with the hole comes from the cost in total energy of taking an electron from one atom's O 1s, In 3d, Ga 2p or Zn 2p shell and out of the cell, while the valence electrons relax, without spin, and the atoms and the other core electrons are held. That cost less the 1s level's depth is set against its mean over eight O, or two atoms of that metal, drawn at random from the perfect cell, and the difference is added to the initial-state shift. A defect's cell is aligned with the perfect one on the levels of the half of the atoms that lie furthest from the defect. The atoms described are any hydroxyl's O, the nearest metal to any H on metal and, where electrons are trapped, the nearby metal or pair of metals whose spheres gain most s electrons in r²SCAN. Beside an H, those must also match the metals that hold the electrons in our DFT code. If that leaves no O or no metal, the most changed one is added, which is that within 4 Å whose 1s level the defect moves most, up or down. In, Ga and Zn count as bonded to O within 2.65, 2.35 and 2.5 Å, and to H within 2.45, 2.2 and 2.25, and H to O within 1.3. An initial-state shift can have the wrong sign beside a defect: in our first 450 or so defects, r²SCAN's hole added 0.4 to 1.0 eV at a hydroxyl, and took 0.3 to 1.0 eV from a metal with trapped electrons, 0.2 ± 0.1 from a hydride's metal and 0.1 ± 0.2 from an O beside a vacancy. Beside a charged defect that was alone, with no free carriers, the shifts would be roughly 0.2 eV higher for each positive charge and lower for each negative one, which can be 100% of them, and that isn't added. The few drawn atoms leave the zero of the shifts with a hole unsure by about 0.04 eV, or 8% of a shift of 0.5 eV. In five defects' cells, a cutoff of 600 eV or four k-points moved r²SCAN's shifts by at most 0.01 eV, or 2% of their mean size. Between gases, such shifts were within about 5% of those of PySCF with all electrons, though each metal had only two or three gases. No larger cell was tried, and no second code has repeated a film. Against hydroxyls' measured O 1s shifts in eight crystalline hydroxides and oxyhydroxides, r²SCAN's were 14% (0.16 eV) off on average, mostly too small, which passes our bar of 25%. LAK's and HSE06's were 12% off. In amorphous InGaZnO₄, ZnGa₂O₄ and ZnAl₂O₄, seven separations of O 1s from a metal's line, less the same in that metal's own oxide, were 92% (0.23 eV) off in r²SCAN, which misses that bar, though the sources themselves scatter by 0.1 to 0.3 eV. The shifts of metal–metal bonds in GaSe and InSe had the right sign and were 33% too small, but are too few for a test. No shift at a vacancy or a hydride was checked."], "members": [{"member": "cell 1, site 154", "r²SCAN": 0.0}, {"member": "cell 2, site 96", "note": "Its form lies over another that a wider search found at its site.", "r²SCAN": 0.0}, {"member": "cell 2, site 96, from a later search", "note": "Its form leaves a lasting rearrangement of the film.", "r²SCAN": 0.0}, {"member": "cell 3, site 97", "note": "Its form leaves a lasting rearrangement of the film.", "r²SCAN": 0.0}, {"member": "cell 4, site 146", "r²SCAN": 0.0}, {"member": "cell 5, site 74", "r²SCAN": 1.0}, {"member": "cell 6, site 146", "r²SCAN": 0.0}, {"member": "cell 7, site 140", "r²SCAN": -1.0}]}, {"quantity": "the change from the perfect film in the mean initial-state shift of the O other than a hydroxyl's within 4 Å of the defect at charge +2, in eV", "methods_and_checks": ["Plane-wave PAW DFT in VASP 6.6.1, with the potentials In_d, Ga_d_GW, Zn, O and H, at 450 eV, in a periodic amorphous cell of about 72 metal atoms, made self-consistent at the one k-point (¼, ¼, ¼). Each run begins with a rough one in PBEsol, which in a charged cell gives a BRMIX warning, as it starts from neutral atoms. Every run is a single point at a structure that r²SCAN relaxed in our DFT code, in a cell that a learned potential had quenched. A defect's structure is a minimum from a search about one site. It needn't be the lowest there, nor its charge the stable one. The cell has one defect for about 100 O, and a uniform background cancels any charge. Its O are matched to the perfect film's by the least movement, which also names any vacant site, and a distance from the defect is from the nearest of that site and its H. r²SCAN and LAK are meta-GGAs, and HSE06 is a screened hybrid. A shift is a core electron's binding energy, as XPS sees it, less its element's mean in the perfect cell. An initial-state shift has no hole, and is that of the depth of r²SCAN's 1s level, for the metals too. A shift with the hole comes from the cost in total energy of taking an electron from one atom's O 1s, In 3d, Ga 2p or Zn 2p shell and out of the cell, while the valence electrons relax, without spin, and the atoms and the other core electrons are held. That cost less the 1s level's depth is set against its mean over eight O, or two atoms of that metal, drawn at random from the perfect cell, and the difference is added to the initial-state shift. A defect's cell is aligned with the perfect one on the levels of the half of the atoms that lie furthest from the defect. The atoms described are any hydroxyl's O, the nearest metal to any H on metal and, where electrons are trapped, the nearby metal or pair of metals whose spheres gain most s electrons in r²SCAN. Beside an H, those must also match the metals that hold the electrons in our DFT code. If that leaves no O or no metal, the most changed one is added, which is that within 4 Å whose 1s level the defect moves most, up or down. In, Ga and Zn count as bonded to O within 2.65, 2.35 and 2.5 Å, and to H within 2.45, 2.2 and 2.25, and H to O within 1.3. An initial-state shift can have the wrong sign beside a defect: in our first 450 or so defects, r²SCAN's hole added 0.4 to 1.0 eV at a hydroxyl, and took 0.3 to 1.0 eV from a metal with trapped electrons, 0.2 ± 0.1 from a hydride's metal and 0.1 ± 0.2 from an O beside a vacancy. Beside a charged defect that was alone, with no free carriers, the shifts would be roughly 0.2 eV higher for each positive charge and lower for each negative one, which can be 100% of them, and that isn't added. The few drawn atoms leave the zero of the shifts with a hole unsure by about 0.04 eV, or 8% of a shift of 0.5 eV. In five defects' cells, a cutoff of 600 eV or four k-points moved r²SCAN's shifts by at most 0.01 eV, or 2% of their mean size. Between gases, such shifts were within about 5% of those of PySCF with all electrons, though each metal had only two or three gases. No larger cell was tried, and no second code has repeated a film. Against hydroxyls' measured O 1s shifts in eight crystalline hydroxides and oxyhydroxides, r²SCAN's were 14% (0.16 eV) off on average, mostly too small, which passes our bar of 25%. LAK's and HSE06's were 12% off. In amorphous InGaZnO₄, ZnGa₂O₄ and ZnAl₂O₄, seven separations of O 1s from a metal's line, less the same in that metal's own oxide, were 92% (0.23 eV) off in r²SCAN, which misses that bar, though the sources themselves scatter by 0.1 to 0.3 eV. The shifts of metal–metal bonds in GaSe and InSe had the right sign and were 33% too small, but are too few for a test. No shift at a vacancy or a hydride was checked."], "members": [{"member": "cell 1, site 154", "r²SCAN": 0.13}, {"member": "cell 2, site 96", "r²SCAN": 0.16}, {"member": "cell 3, site 97", "r²SCAN": 0.18}, {"member": "cell 4, site 146", "r²SCAN": 0.12}, {"member": "cell 5, site 74", "r²SCAN": 0.15}, {"member": "cell 6, site 146", "r²SCAN": 0.13}, {"member": "cell 7, site 140", "r²SCAN": 0.09}]}, {"quantity": "the change from the perfect film in the number of the cell's O other than a hydroxyl's with an initial-state shift of over +0.8 eV at charge +2", "methods_and_checks": ["Plane-wave PAW DFT in VASP 6.6.1, with the potentials In_d, Ga_d_GW, Zn, O and H, at 450 eV, in a periodic amorphous cell of about 72 metal atoms, made self-consistent at the one k-point (¼, ¼, ¼). Each run begins with a rough one in PBEsol, which in a charged cell gives a BRMIX warning, as it starts from neutral atoms. Every run is a single point at a structure that r²SCAN relaxed in our DFT code, in a cell that a learned potential had quenched. A defect's structure is a minimum from a search about one site. It needn't be the lowest there, nor its charge the stable one. The cell has one defect for about 100 O, and a uniform background cancels any charge. Its O are matched to the perfect film's by the least movement, which also names any vacant site, and a distance from the defect is from the nearest of that site and its H. r²SCAN and LAK are meta-GGAs, and HSE06 is a screened hybrid. A shift is a core electron's binding energy, as XPS sees it, less its element's mean in the perfect cell. An initial-state shift has no hole, and is that of the depth of r²SCAN's 1s level, for the metals too. A shift with the hole comes from the cost in total energy of taking an electron from one atom's O 1s, In 3d, Ga 2p or Zn 2p shell and out of the cell, while the valence electrons relax, without spin, and the atoms and the other core electrons are held. That cost less the 1s level's depth is set against its mean over eight O, or two atoms of that metal, drawn at random from the perfect cell, and the difference is added to the initial-state shift. A defect's cell is aligned with the perfect one on the levels of the half of the atoms that lie furthest from the defect. The atoms described are any hydroxyl's O, the nearest metal to any H on metal and, where electrons are trapped, the nearby metal or pair of metals whose spheres gain most s electrons in r²SCAN. Beside an H, those must also match the metals that hold the electrons in our DFT code. If that leaves no O or no metal, the most changed one is added, which is that within 4 Å whose 1s level the defect moves most, up or down. In, Ga and Zn count as bonded to O within 2.65, 2.35 and 2.5 Å, and to H within 2.45, 2.2 and 2.25, and H to O within 1.3. An initial-state shift can have the wrong sign beside a defect: in our first 450 or so defects, r²SCAN's hole added 0.4 to 1.0 eV at a hydroxyl, and took 0.3 to 1.0 eV from a metal with trapped electrons, 0.2 ± 0.1 from a hydride's metal and 0.1 ± 0.2 from an O beside a vacancy. Beside a charged defect that was alone, with no free carriers, the shifts would be roughly 0.2 eV higher for each positive charge and lower for each negative one, which can be 100% of them, and that isn't added. The few drawn atoms leave the zero of the shifts with a hole unsure by about 0.04 eV, or 8% of a shift of 0.5 eV. In five defects' cells, a cutoff of 600 eV or four k-points moved r²SCAN's shifts by at most 0.01 eV, or 2% of their mean size. Between gases, such shifts were within about 5% of those of PySCF with all electrons, though each metal had only two or three gases. No larger cell was tried, and no second code has repeated a film. Against hydroxyls' measured O 1s shifts in eight crystalline hydroxides and oxyhydroxides, r²SCAN's were 14% (0.16 eV) off on average, mostly too small, which passes our bar of 25%. LAK's and HSE06's were 12% off. In amorphous InGaZnO₄, ZnGa₂O₄ and ZnAl₂O₄, seven separations of O 1s from a metal's line, less the same in that metal's own oxide, were 92% (0.23 eV) off in r²SCAN, which misses that bar, though the sources themselves scatter by 0.1 to 0.3 eV. The shifts of metal–metal bonds in GaSe and InSe had the right sign and were 33% too small, but are too few for a test. No shift at a vacancy or a hydride was checked."], "members": [{"member": "cell 1, site 154", "r²SCAN": 0.0}, {"member": "cell 2, site 96", "r²SCAN": 2.0}, {"member": "cell 3, site 97", "r²SCAN": 0.0}, {"member": "cell 4, site 146", "r²SCAN": 0.0}, {"member": "cell 5, site 74", "r²SCAN": 0.0}, {"member": "cell 6, site 146", "r²SCAN": 0.0}, {"member": "cell 7, site 140", "r²SCAN": -1.0}]}, {"quantity": "the O 1s shift of a hydroxyl's O at charge +2, with the hole, in eV", "methods_and_checks": ["Plane-wave PAW DFT in VASP 6.6.1, with the potentials In_d, Ga_d_GW, Zn, O and H, at 450 eV, in a periodic amorphous cell of about 72 metal atoms, made self-consistent at the one k-point (¼, ¼, ¼). Each run begins with a rough one in PBEsol, which in a charged cell gives a BRMIX warning, as it starts from neutral atoms. Every run is a single point at a structure that r²SCAN relaxed in our DFT code, in a cell that a learned potential had quenched. A defect's structure is a minimum from a search about one site. It needn't be the lowest there, nor its charge the stable one. The cell has one defect for about 100 O, and a uniform background cancels any charge. Its O are matched to the perfect film's by the least movement, which also names any vacant site, and a distance from the defect is from the nearest of that site and its H. r²SCAN and LAK are meta-GGAs, and HSE06 is a screened hybrid. A shift is a core electron's binding energy, as XPS sees it, less its element's mean in the perfect cell. An initial-state shift has no hole, and is that of the depth of r²SCAN's 1s level, for the metals too. A shift with the hole comes from the cost in total energy of taking an electron from one atom's O 1s, In 3d, Ga 2p or Zn 2p shell and out of the cell, while the valence electrons relax, without spin, and the atoms and the other core electrons are held. That cost less the 1s level's depth is set against its mean over eight O, or two atoms of that metal, drawn at random from the perfect cell, and the difference is added to the initial-state shift. A defect's cell is aligned with the perfect one on the levels of the half of the atoms that lie furthest from the defect. The atoms described are any hydroxyl's O, the nearest metal to any H on metal and, where electrons are trapped, the nearby metal or pair of metals whose spheres gain most s electrons in r²SCAN. Beside an H, those must also match the metals that hold the electrons in our DFT code. If that leaves no O or no metal, the most changed one is added, which is that within 4 Å whose 1s level the defect moves most, up or down. In, Ga and Zn count as bonded to O within 2.65, 2.35 and 2.5 Å, and to H within 2.45, 2.2 and 2.25, and H to O within 1.3. An initial-state shift can have the wrong sign beside a defect: in our first 450 or so defects, r²SCAN's hole added 0.4 to 1.0 eV at a hydroxyl, and took 0.3 to 1.0 eV from a metal with trapped electrons, 0.2 ± 0.1 from a hydride's metal and 0.1 ± 0.2 from an O beside a vacancy. Beside a charged defect that was alone, with no free carriers, the shifts would be roughly 0.2 eV higher for each positive charge and lower for each negative one, which can be 100% of them, and that isn't added. The few drawn atoms leave the zero of the shifts with a hole unsure by about 0.04 eV, or 8% of a shift of 0.5 eV. In five defects' cells, a cutoff of 600 eV or four k-points moved r²SCAN's shifts by at most 0.01 eV, or 2% of their mean size. Between gases, such shifts were within about 5% of those of PySCF with all electrons, though each metal had only two or three gases. No larger cell was tried, and no second code has repeated a film. Against hydroxyls' measured O 1s shifts in eight crystalline hydroxides and oxyhydroxides, r²SCAN's were 14% (0.16 eV) off on average, mostly too small, which passes our bar of 25%. LAK's and HSE06's were 12% off. In amorphous InGaZnO₄, ZnGa₂O₄ and ZnAl₂O₄, seven separations of O 1s from a metal's line, less the same in that metal's own oxide, were 92% (0.23 eV) off in r²SCAN, which misses that bar, though the sources themselves scatter by 0.1 to 0.3 eV. The shifts of metal–metal bonds in GaSe and InSe had the right sign and were 33% too small, but are too few for a test. No shift at a vacancy or a hydride was checked."], "members": [{"member": "cell 1, site 154, O 125 (In2)", "r²SCAN": 1.11, "LAK": 1.26, "HSE06": 1.13}, {"member": "cell 2, site 96, O 104 (In2Zn)", "r²SCAN": 1.61, "LAK": 1.74, "HSE06": 1.65}, {"member": "cell 3, site 97, O 77 (InZn2)", "r²SCAN": 1.81, "LAK": 1.97, "HSE06": 1.86}, {"member": "cell 4, site 146, O 153 (InZn)", "r²SCAN": 0.85, "LAK": 1.0, "HSE06": 0.87}, {"member": "cell 5, site 74, O 121 (In2Zn)", "r²SCAN": 1.95, "LAK": 2.12, "HSE06": 1.99}, {"member": "cell 6, site 146, O 110 (In2)", "r²SCAN": 1.52, "LAK": 1.71, "HSE06": 1.55}]}, {"quantity": "the O 1s shift of the most changed O within 4 Å at charge 0, with the hole, in eV", "methods_and_checks": ["Plane-wave PAW DFT in VASP 6.6.1, with the potentials In_d, Ga_d_GW, Zn, O and H, at 450 eV, in a periodic amorphous cell of about 72 metal atoms, made self-consistent at the one k-point (¼, ¼, ¼). Each run begins with a rough one in PBEsol, which in a charged cell gives a BRMIX warning, as it starts from neutral atoms. Every run is a single point at a structure that r²SCAN relaxed in our DFT code, in a cell that a learned potential had quenched. A defect's structure is a minimum from a search about one site. It needn't be the lowest there, nor its charge the stable one. The cell has one defect for about 100 O, and a uniform background cancels any charge. Its O are matched to the perfect film's by the least movement, which also names any vacant site, and a distance from the defect is from the nearest of that site and its H. r²SCAN and LAK are meta-GGAs, and HSE06 is a screened hybrid. A shift is a core electron's binding energy, as XPS sees it, less its element's mean in the perfect cell. An initial-state shift has no hole, and is that of the depth of r²SCAN's 1s level, for the metals too. A shift with the hole comes from the cost in total energy of taking an electron from one atom's O 1s, In 3d, Ga 2p or Zn 2p shell and out of the cell, while the valence electrons relax, without spin, and the atoms and the other core electrons are held. That cost less the 1s level's depth is set against its mean over eight O, or two atoms of that metal, drawn at random from the perfect cell, and the difference is added to the initial-state shift. A defect's cell is aligned with the perfect one on the levels of the half of the atoms that lie furthest from the defect. The atoms described are any hydroxyl's O, the nearest metal to any H on metal and, where electrons are trapped, the nearby metal or pair of metals whose spheres gain most s electrons in r²SCAN. Beside an H, those must also match the metals that hold the electrons in our DFT code. If that leaves no O or no metal, the most changed one is added, which is that within 4 Å whose 1s level the defect moves most, up or down. In, Ga and Zn count as bonded to O within 2.65, 2.35 and 2.5 Å, and to H within 2.45, 2.2 and 2.25, and H to O within 1.3. An initial-state shift can have the wrong sign beside a defect: in our first 450 or so defects, r²SCAN's hole added 0.4 to 1.0 eV at a hydroxyl, and took 0.3 to 1.0 eV from a metal with trapped electrons, 0.2 ± 0.1 from a hydride's metal and 0.1 ± 0.2 from an O beside a vacancy. Beside a charged defect that was alone, with no free carriers, the shifts would be roughly 0.2 eV higher for each positive charge and lower for each negative one, which can be 100% of them, and that isn't added. The few drawn atoms leave the zero of the shifts with a hole unsure by about 0.04 eV, or 8% of a shift of 0.5 eV. In five defects' cells, a cutoff of 600 eV or four k-points moved r²SCAN's shifts by at most 0.01 eV, or 2% of their mean size. Between gases, such shifts were within about 5% of those of PySCF with all electrons, though each metal had only two or three gases. No larger cell was tried, and no second code has repeated a film. Against hydroxyls' measured O 1s shifts in eight crystalline hydroxides and oxyhydroxides, r²SCAN's were 14% (0.16 eV) off on average, mostly too small, which passes our bar of 25%. LAK's and HSE06's were 12% off. In amorphous InGaZnO₄, ZnGa₂O₄ and ZnAl₂O₄, seven separations of O 1s from a metal's line, less the same in that metal's own oxide, were 92% (0.23 eV) off in r²SCAN, which misses that bar, though the sources themselves scatter by 0.1 to 0.3 eV. The shifts of metal–metal bonds in GaSe and InSe had the right sign and were 33% too small, but are too few for a test. No shift at a vacancy or a hydride was checked."], "members": [{"member": "cell 1, site 154, O 126 (In2Zn2)", "r²SCAN": -0.4, "LAK": -0.41, "HSE06": -0.41}, {"note": "Its form lies over another that a wider search found at its site.", "r²SCAN": -0.5, "LAK": -0.49, "HSE06": -0.5}, {"member": "cell 2, site 96, from a later search, O 134 (In2Zn)", "note": "Its form leaves a lasting rearrangement of the film.", "r²SCAN": -0.17, "LAK": -0.15, "HSE06": -0.16}, {"member": "cell 3, site 97, O 110 (In2Zn2)", "note": "Its form leaves a lasting rearrangement of the film.", "r²SCAN": -0.36, "LAK": -0.35, "HSE06": -0.36}, {"member": "cell 4, site 146, O 138 (In2Zn)", "r²SCAN": 0.36, "LAK": 0.39, "HSE06": 0.43}, {"member": "cell 5, site 74, O 146 (InZn3)", "r²SCAN": 0.03, "LAK": -0.01, "HSE06": 0.01}, {"member": "cell 6, site 146, O 143 (In2Zn)", "r²SCAN": -0.66, "LAK": -0.68, "HSE06": -0.67}, {"LAK": 0.64, "HSE06": 0.64}]}, {"quantity": "the Zn 2p shift of the nearest metal to an H on metal at charge 0, with the hole, in eV", "methods_and_checks": ["Plane-wave PAW DFT in VASP 6.6.1, with the potentials In_d, Ga_d_GW, Zn, O and H, at 450 eV, in a periodic amorphous cell of about 72 metal atoms, made self-consistent at the one k-point (¼, ¼, ¼). Each run begins with a rough one in PBEsol, which in a charged cell gives a BRMIX warning, as it starts from neutral atoms. Every run is a single point at a structure that r²SCAN relaxed in our DFT code, in a cell that a learned potential had quenched. A defect's structure is a minimum from a search about one site. It needn't be the lowest there, nor its charge the stable one. The cell has one defect for about 100 O, and a uniform background cancels any charge. Its O are matched to the perfect film's by the least movement, which also names any vacant site, and a distance from the defect is from the nearest of that site and its H. r²SCAN and LAK are meta-GGAs, and HSE06 is a screened hybrid. A shift is a core electron's binding energy, as XPS sees it, less its element's mean in the perfect cell. An initial-state shift has no hole, and is that of the depth of r²SCAN's 1s level, for the metals too. A shift with the hole comes from the cost in total energy of taking an electron from one atom's O 1s, In 3d, Ga 2p or Zn 2p shell and out of the cell, while the valence electrons relax, without spin, and the atoms and the other core electrons are held. That cost less the 1s level's depth is set against its mean over eight O, or two atoms of that metal, drawn at random from the perfect cell, and the difference is added to the initial-state shift. A defect's cell is aligned with the perfect one on the levels of the half of the atoms that lie furthest from the defect. The atoms described are any hydroxyl's O, the nearest metal to any H on metal and, where electrons are trapped, the nearby metal or pair of metals whose spheres gain most s electrons in r²SCAN. Beside an H, those must also match the metals that hold the electrons in our DFT code. If that leaves no O or no metal, the most changed one is added, which is that within 4 Å whose 1s level the defect moves most, up or down. In, Ga and Zn count as bonded to O within 2.65, 2.35 and 2.5 Å, and to H within 2.45, 2.2 and 2.25, and H to O within 1.3. An initial-state shift can have the wrong sign beside a defect: in our first 450 or so defects, r²SCAN's hole added 0.4 to 1.0 eV at a hydroxyl, and took 0.3 to 1.0 eV from a metal with trapped electrons, 0.2 ± 0.1 from a hydride's metal and 0.1 ± 0.2 from an O beside a vacancy. Beside a charged defect that was alone, with no free carriers, the shifts would be roughly 0.2 eV higher for each positive charge and lower for each negative one, which can be 100% of them, and that isn't added. The few drawn atoms leave the zero of the shifts with a hole unsure by about 0.04 eV, or 8% of a shift of 0.5 eV. In five defects' cells, a cutoff of 600 eV or four k-points moved r²SCAN's shifts by at most 0.01 eV, or 2% of their mean size. Between gases, such shifts were within about 5% of those of PySCF with all electrons, though each metal had only two or three gases. No larger cell was tried, and no second code has repeated a film. Against hydroxyls' measured O 1s shifts in eight crystalline hydroxides and oxyhydroxides, r²SCAN's were 14% (0.16 eV) off on average, mostly too small, which passes our bar of 25%. LAK's and HSE06's were 12% off. In amorphous InGaZnO₄, ZnGa₂O₄ and ZnAl₂O₄, seven separations of O 1s from a metal's line, less the same in that metal's own oxide, were 92% (0.23 eV) off in r²SCAN, which misses that bar, though the sources themselves scatter by 0.1 to 0.3 eV. The shifts of metal–metal bonds in GaSe and InSe had the right sign and were 33% too small, but are too few for a test. No shift at a vacancy or a hydride was checked."], "members": [{"member": "cell 1, site 154, Zn 65 (5 O and 1 H)", "r²SCAN": -0.22, "LAK": -0.24, "HSE06": -0.29}, {"member": "cell 1, site 154, Zn 66 (3 O and 1 H)", "r²SCAN": 0.31, "LAK": 0.25, "HSE06": 0.31}, {"member": "cell 2, site 96, Zn 41 (3 O and 1 H)", "note": "Its form lies over another that a wider search found at its site.", "r²SCAN": 0.03, "LAK": -0.04, "HSE06": -0.01}, {"member": "cell 2, site 96, Zn 56 (3 O and 1 H)", "note": "Its form lies over another that a wider search found at its site.", "r²SCAN": 0.11, "LAK": 0.05, "HSE06": 0.1}, {"member": "cell 2, site 96, from a later search, Zn 41 (3 O and 1 H)", "note": "Its form leaves a lasting rearrangement of the film.", "r²SCAN": 0.0, "LAK": -0.06, "HSE06": -0.04}, {"member": "cell 2, site 96, from a later search, Zn 56 (3 O and 1 H)", "note": "Its form leaves a lasting rearrangement of the film.", "r²SCAN": 0.18, "LAK": 0.11, "HSE06": 0.16}, {"member": "cell 3, site 97, Zn 30 (4 O and 1 H)", "note": "Its form leaves a lasting rearrangement of the film.", "r²SCAN": 0.23, "LAK": 0.2, "HSE06": 0.23}, {"member": "cell 4, site 146, Zn 51 (4 O and 1 H)", "r²SCAN": 0.06, "LAK": 0.04, "HSE06": 0.04}, {"member": "cell 4, site 146, Zn 66 (3 O and 1 H)", "r²SCAN": 0.36, "LAK": 0.31, "HSE06": 0.37}, {"member": "cell 5, site 74, Zn 45 (3 O and 1 H)", "r²SCAN": 0.14, "LAK": 0.11, "HSE06": 0.1}, {"member": "cell 5, site 74, Zn 62 (4 O and 1 H)", "r²SCAN": 0.0, "LAK": 0.0, "HSE06": -0.04}, {"member": "cell 6, site 146, Zn 60 (3 O and 1 H)", "r²SCAN": 0.18, "LAK": 0.15, "HSE06": 0.16}, {"r²SCAN": 0.72, "LAK": 0.74, "HSE06": 0.76}], "agreement": {"margin": 0.05, "all methods": {"on_each_member's_sign": {"agree": 8, "disagree": 0, "too_close_to_tell": 5}, "on_each_pair's_order": {"agree": 63, "disagree": 0, "too_close_to_tell": 15}}, "LAK against r²SCAN": {"on_each_member's_sign": {"agree": 8, "disagree": 0, "too_close_to_tell": 5}, "on_each_pair's_order": {"agree": 63, "disagree": 0, "too_close_to_tell": 15}, "mean_difference": -0.0369, "mean_absolute_difference_as_percent_of_the_mean_size": 20.5, "mean_absolute_difference_in_changes_between_members_as_percent_of_their_mean_size": 13.0}, "HSE06 against r²SCAN": {"on_each_member's_sign": {"agree": 9, "disagree": 0, "too_close_to_tell": 4}, "on_each_pair's_order": {"agree": 66, "disagree": 0, "too_close_to_tell": 12}, "mean_difference": -0.0192, "mean_absolute_difference_as_percent_of_the_mean_size": 13.8, "mean_absolute_difference_in_changes_between_members_as_percent_of_their_mean_size": 13.0}}}, {"quantity": "the Zn 2p shift of the nearest metal to an H on metal at charge +2, with the hole, in eV", "methods_and_checks": ["Plane-wave PAW DFT in VASP 6.6.1, with the potentials In_d, Ga_d_GW, Zn, O and H, at 450 eV, in a periodic amorphous cell of about 72 metal atoms, made self-consistent at the one k-point (¼, ¼, ¼). Each run begins with a rough one in PBEsol, which in a charged cell gives a BRMIX warning, as it starts from neutral atoms. Every run is a single point at a structure that r²SCAN relaxed in our DFT code, in a cell that a learned potential had quenched. A defect's structure is a minimum from a search about one site. It needn't be the lowest there, nor its charge the stable one. The cell has one defect for about 100 O, and a uniform background cancels any charge. Its O are matched to the perfect film's by the least movement, which also names any vacant site, and a distance from the defect is from the nearest of that site and its H. r²SCAN and LAK are meta-GGAs, and HSE06 is a screened hybrid. A shift is a core electron's binding energy, as XPS sees it, less its element's mean in the perfect cell. An initial-state shift has no hole, and is that of the depth of r²SCAN's 1s level, for the metals too. A shift with the hole comes from the cost in total energy of taking an electron from one atom's O 1s, In 3d, Ga 2p or Zn 2p shell and out of the cell, while the valence electrons relax, without spin, and the atoms and the other core electrons are held. That cost less the 1s level's depth is set against its mean over eight O, or two atoms of that metal, drawn at random from the perfect cell, and the difference is added to the initial-state shift. A defect's cell is aligned with the perfect one on the levels of the half of the atoms that lie furthest from the defect. The atoms described are any hydroxyl's O, the nearest metal to any H on metal and, where electrons are trapped, the nearby metal or pair of metals whose spheres gain most s electrons in r²SCAN. Beside an H, those must also match the metals that hold the electrons in our DFT code. If that leaves no O or no metal, the most changed one is added, which is that within 4 Å whose 1s level the defect moves most, up or down. In, Ga and Zn count as bonded to O within 2.65, 2.35 and 2.5 Å, and to H within 2.45, 2.2 and 2.25, and H to O within 1.3. An initial-state shift can have the wrong sign beside a defect: in our first 450 or so defects, r²SCAN's hole added 0.4 to 1.0 eV at a hydroxyl, and took 0.3 to 1.0 eV from a metal with trapped electrons, 0.2 ± 0.1 from a hydride's metal and 0.1 ± 0.2 from an O beside a vacancy. Beside a charged defect that was alone, with no free carriers, the shifts would be roughly 0.2 eV higher for each positive charge and lower for each negative one, which can be 100% of them, and that isn't added. The few drawn atoms leave the zero of the shifts with a hole unsure by about 0.04 eV, or 8% of a shift of 0.5 eV. In five defects' cells, a cutoff of 600 eV or four k-points moved r²SCAN's shifts by at most 0.01 eV, or 2% of their mean size. Between gases, such shifts were within about 5% of those of PySCF with all electrons, though each metal had only two or three gases. No larger cell was tried, and no second code has repeated a film. Against hydroxyls' measured O 1s shifts in eight crystalline hydroxides and oxyhydroxides, r²SCAN's were 14% (0.16 eV) off on average, mostly too small, which passes our bar of 25%. LAK's and HSE06's were 12% off. In amorphous InGaZnO₄, ZnGa₂O₄ and ZnAl₂O₄, seven separations of O 1s from a metal's line, less the same in that metal's own oxide, were 92% (0.23 eV) off in r²SCAN, which misses that bar, though the sources themselves scatter by 0.1 to 0.3 eV. The shifts of metal–metal bonds in GaSe and InSe had the right sign and were 33% too small, but are too few for a test. No shift at a vacancy or a hydride was checked."], "members": [{"member": "cell 1, site 154, Zn 66 (3 O and 1 H)", "r²SCAN": 0.4, "LAK": 0.35, "HSE06": 0.4}, {"member": "cell 2, site 96, Zn 41 (3 O and 1 H)", "r²SCAN": 0.39, "LAK": 0.32, "HSE06": 0.37}, {"member": "cell 4, site 146, Zn 66 (3 O and 1 H)", "r²SCAN": 0.36, "LAK": 0.32, "HSE06": 0.38}, {"member": "cell 5, site 74, Zn 45 (3 O and 1 H)", "r²SCAN": 0.68, "LAK": 0.64, "HSE06": 0.7}, {"member": "cell 6, site 146, Zn 60 (3 O and 1 H)", "r²SCAN": 0.44, "LAK": 0.41, "HSE06": 0.44}]}, {"quantity": "the In 3d shift of the nearest metal to an H on metal at charge 0, with the hole, in eV", "methods_and_checks": ["Plane-wave PAW DFT in VASP 6.6.1, with the potentials In_d, Ga_d_GW, Zn, O and H, at 450 eV, in a periodic amorphous cell of about 72 metal atoms, made self-consistent at the one k-point (¼, ¼, ¼). Each run begins with a rough one in PBEsol, which in a charged cell gives a BRMIX warning, as it starts from neutral atoms. Every run is a single point at a structure that r²SCAN relaxed in our DFT code, in a cell that a learned potential had quenched. A defect's structure is a minimum from a search about one site. It needn't be the lowest there, nor its charge the stable one. The cell has one defect for about 100 O, and a uniform background cancels any charge. Its O are matched to the perfect film's by the least movement, which also names any vacant site, and a distance from the defect is from the nearest of that site and its H. r²SCAN and LAK are meta-GGAs, and HSE06 is a screened hybrid. A shift is a core electron's binding energy, as XPS sees it, less its element's mean in the perfect cell. An initial-state shift has no hole, and is that of the depth of r²SCAN's 1s level, for the metals too. A shift with the hole comes from the cost in total energy of taking an electron from one atom's O 1s, In 3d, Ga 2p or Zn 2p shell and out of the cell, while the valence electrons relax, without spin, and the atoms and the other core electrons are held. That cost less the 1s level's depth is set against its mean over eight O, or two atoms of that metal, drawn at random from the perfect cell, and the difference is added to the initial-state shift. A defect's cell is aligned with the perfect one on the levels of the half of the atoms that lie furthest from the defect. The atoms described are any hydroxyl's O, the nearest metal to any H on metal and, where electrons are trapped, the nearby metal or pair of metals whose spheres gain most s electrons in r²SCAN. Beside an H, those must also match the metals that hold the electrons in our DFT code. If that leaves no O or no metal, the most changed one is added, which is that within 4 Å whose 1s level the defect moves most, up or down. In, Ga and Zn count as bonded to O within 2.65, 2.35 and 2.5 Å, and to H within 2.45, 2.2 and 2.25, and H to O within 1.3. An initial-state shift can have the wrong sign beside a defect: in our first 450 or so defects, r²SCAN's hole added 0.4 to 1.0 eV at a hydroxyl, and took 0.3 to 1.0 eV from a metal with trapped electrons, 0.2 ± 0.1 from a hydride's metal and 0.1 ± 0.2 from an O beside a vacancy. Beside a charged defect that was alone, with no free carriers, the shifts would be roughly 0.2 eV higher for each positive charge and lower for each negative one, which can be 100% of them, and that isn't added. The few drawn atoms leave the zero of the shifts with a hole unsure by about 0.04 eV, or 8% of a shift of 0.5 eV. In five defects' cells, a cutoff of 600 eV or four k-points moved r²SCAN's shifts by at most 0.01 eV, or 2% of their mean size. Between gases, such shifts were within about 5% of those of PySCF with all electrons, though each metal had only two or three gases. No larger cell was tried, and no second code has repeated a film. Against hydroxyls' measured O 1s shifts in eight crystalline hydroxides and oxyhydroxides, r²SCAN's were 14% (0.16 eV) off on average, mostly too small, which passes our bar of 25%. LAK's and HSE06's were 12% off. In amorphous InGaZnO₄, ZnGa₂O₄ and ZnAl₂O₄, seven separations of O 1s from a metal's line, less the same in that metal's own oxide, were 92% (0.23 eV) off in r²SCAN, which misses that bar, though the sources themselves scatter by 0.1 to 0.3 eV. The shifts of metal–metal bonds in GaSe and InSe had the right sign and were 33% too small, but are too few for a test. No shift at a vacancy or a hydride was checked."], "members": [{"member": "cell 3, site 97, In 21 (4 O and 1 H)", "note": "Its form leaves a lasting rearrangement of the film.", "r²SCAN": 0.04, "LAK": 0.01, "HSE06": 0.07}, {"member": "cell 6, site 146, In 14 (5 O and 1 H)", "r²SCAN": -0.43, "LAK": -0.44, "HSE06": -0.47}, {"r²SCAN": 0.2, "LAK": 0.15, "HSE06": 0.16}], "agreement": {"margin": 0.05, "all methods": {"on_each_member's_sign": {"agree": 2, "disagree": 0, "too_close_to_tell": 1}, "on_each_pair's_order": {"agree": 3, "disagree": 0}}, "LAK against r²SCAN": {"on_each_member's_sign": {"agree": 2, "disagree": 0, "too_close_to_tell": 1}, "on_each_pair's_order": {"agree": 3, "disagree": 0}, "mean_difference": -0.03, "mean_absolute_difference_as_percent_of_the_mean_size": 13.4, "mean_absolute_difference_in_changes_between_members_as_percent_of_their_mean_size": 6.3}, "HSE06 against r²SCAN": {"on_each_member's_sign": {"agree": 2, "disagree": 0, "too_close_to_tell": 1}, "on_each_pair's_order": {"agree": 3, "disagree": 0}, "mean_difference": -0.0167, "mean_absolute_difference_as_percent_of_the_mean_size": 16.4, "mean_absolute_difference_in_changes_between_members_as_percent_of_their_mean_size": 11.1}}}]}